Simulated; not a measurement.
{"formula": "Ba6OSe3S2", "space_group": "C2/m", "property": "relaxed structure and formation energy", "method": {"name": "r²SCAN+rVV10", "program": "dft", "known_error": "On compounds with a large volume per atom in our tests, it missed measured formation enthalpies by 0.06 eV per atom and volumes by 1.7% on average. Its competing phases and elements may have used one too. Put on one zero, their energies agreed within 0.13 meV per atom in nine of ten, but about one magnetic run in fifty ended in another state."}, "notes": ["A learned potential took the relaxation's first steps, and DFT finished it. No distortion of lower symmetry was looked for, except any that an order of spins or orbitals brings, so the crystal may be unstable against one.", "The hull is built from a list of measured and predicted phases of these elements, in the same method. Most of those were relaxed by a learned potential and then loosely by DFT, which in a few left the potential's cell as it was.", "A label such as Ba1 counts that element's sites, in the structure's order.", "Our list of phases has no other structure of this formula, so none was compared.", "The gap in r²SCAN+rVV10 is typically 20 to 30% too narrow, by our tests."], "values": {"formation_energy_eV_per_atom": -2.404, "energy_above_hull_meV_per_atom": 81, "cohesive_energy_eV_per_atom": 4.94, "band_gap_eV": 2.21, "gap_is_direct": false, "least_direct_gap_eV": 2.3, "density_g_per_cm3": 4.9, "volume_Å3_per_atom": 32.21, "magnetic_order": "none", "dimensions_of_bonding": 3, "is_polar": false, "nearest_neighbours_Å": {"Ba–O": 2.9, "Ba–S": 3.12, "Ba–Se": 3.21}, "neighbours": {"Ba1": "1 O at 2.90 Å, 2 S at 3.15 Å and 3 Se (2 at 3.22 and 1 at 3.38 Å) [BaOS₂Se₃ octahedron, angles 83 to 95°]", "Ba2": "3 S at 3.18 Å and 3 Se (1 at 3.21 and 2 at 3.22 Å) [BaS₃Se₃ octahedron]", "Ba3": "2 O at 3.03 Å, 1 S at 3.12 Å and 3 Se (1 at 3.23 and 2 at 3.35 Å) [BaO₂SSe₃ octahedron, angles 84 to 96°]", "O": "6 Ba (2 at 2.90 and 4 at 3.03 Å)", "Se1": "6 Ba (2 at 3.21 and 4 at 3.35 Å)", "Se2": "6 Ba (4 at 3.22, 1 at 3.23 and 1 at 3.38 Å)", "S": "6 Ba (1 at 3.12, 2 at 3.15 and 3 at 3.18 Å)"}, "lowest_mixture_of_other_formulas": [{"formula": "BaSe", "space_group": "Fm-3m", "share_of_atoms": 0.5, "formation_energy_eV_per_atom": -2.395, "structure_is_from": "the Materials Project"}, {"formula": "BaS", "space_group": "Fm-3m", "share_of_atoms": 0.333, "formation_energy_eV_per_atom": -2.448, "structure_is_from": "the Materials Project"}, {"formula": "BaO", "space_group": "Fm-3m", "share_of_atoms": 0.167, "formation_energy_eV_per_atom": -2.831, "structure_is_from": "the Materials Project"}], "energy_above_that_mixture_meV_per_atom": 81}, "structure": {"cell": {"a": 19.565, "b": 4.5, "c": 9.032, "beta": 103.54}, "sites": [["Ba", "4i", 0.1526, 0, 0.0807], ["Ba", "4i", 0.1689, 0, 0.5812], ["Ba", "4i", 0.4999, 0, 0.7749], ["O", "2a", 0, 0, 0], ["Se", "2c", 0, 0, 0.5], ["Se", "4i", 0.3305, 0, 0.1628], ["S", "4i", 0.3362, 0, 0.6701]], "relaxed_in": "r²SCAN+rVV10", "before_relaxation": {"source": "a calculated one from the Alexandria database", "space_group": "C2/m", "cell": {"a": 19.827, "b": 4.551, "c": 9.152, "beta": 103.62}, "sites": [["Ba", "4i", 0.1533, 0, 0.081], ["Ba", "4i", 0.1687, 0, 0.5809], ["Ba", "4i", 0.4995, 0, 0.7731], ["O", "2a", 0, 0, 0], ["Se", "2c", 0, 0, 0.5], ["Se", "4i", 0.3314, 0, 0.1635], ["S", "4i", 0.336, 0, 0.6701]]}}, "notes_on_the_results": {"notes": ["Through its 1 O, 3 Se and 2 S, Ba1 shares edges with 12 Ba, and corners with 6 Ba (Ba–O/S/Se–Ba 174 to 180°). Through its 3 Se and 3 S, Ba2 shares edges with 12 Ba, and corners with 6 Ba (Ba–S/Se–Ba 174 to 180°). Through its 2 O, 3 Se and 1 S, Ba3 shares edges with 12 Ba, and corners with 6 Ba (Ba–O/S/Se–Ba 177 to 180°).", "The formation energy is relative to bcc Ba, O₂ molecules, trigonal Se and orthorhombic S₈.", "No moments survive from a start with parallel spins.", "The band gap is indirect, from Γ to the zone-boundary point k = (1, 0, 0). The least direct gap lies at the zone-boundary point k = (1, 0, 0). Here k is in the reciprocal axes of the conventional cell."]}, "run_times": {"relaxation_and_ground_state": ["The learned potential PET-MAD, first guess at the structure, which DFT may not use (12 atoms): 12 s on 4 vCPUs (AMD EPYC).", "r²SCAN+rVV10 single point (12 atoms, 24 k-points, spin-polarised): 16 s on 4 vCPUs (AMD EPYC).", "r²SCAN+rVV10 single point (12 atoms, 108 k-points): 8 s on 16 vCPUs (AMD EPYC).", "r²SCAN+rVV10 relaxation (12 atoms, 24 k-points, 5 steps): 9 s on 16 vCPUs (AMD EPYC).", "r²SCAN+rVV10 single point with band energies, 2 runs (12 atoms, 24 k-points): 10 s (bands at 75 k-points) and 12 s (bands at 45 k-points) on 16 vCPUs (AMD EPYC).", "r²SCAN+rVV10 single point with band energies (12 atoms, 24 k-points, bands at 11 k-points): 12 s on 4 vCPUs (AMD EPYC).", "Together these used 13 vCPU-minutes."]}}